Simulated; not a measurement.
{"formula": "Ba3W2O9", "space_group": "R-3c", "property": "phonon spectrum", "method": {"name": "harmonic phonons by finite displacements in r²SCAN", "program": "The DFT code for the forces and phonopy 4.13 for the interpolation, with our own scripts for the force constants and sums", "known_error": "In our tests of r²SCAN on insulators without moments, the highest optical frequency at Γ, without any longitudinal shift, was typically 1.3% from the measured one (91 crystals) and the entropy at 298 K 1.2% (62), with nine in ten within about 6 and 4%, but one soft polar mode was 30% too low."}, "notes": ["The force constants are from frozen waves at 4 distinct wavevectors, on a superlattice that is at least 14 Å across.", "The LO–TO splitting is from Born charges and ε∞ found by perturbation theory with r²SCAN.", "The sums over the modes are given whether or not the crystal survives to each temperature, and leave out anharmonicity and thermal expansion.", "An instability between the calculated wavevectors could be missed, as could a weak one to a uniform strain.", "The Debye temperature is that of a Debye spectrum with the same mean frequency, and can lie far from the usual one, which rests on the sound waves.", "The dispersion's lines are in the reciprocal axes of the conventional cell, and run from Γ up to the wave that doubles the primitive cell. A point with * is interpolated, which is least sure for the lowest branches, and can make a real mode imaginary. At ζ = 0 the longitudinal modes have their shift for that direction.", "Wavevectors q are in the reciprocal axes of the conventional cell.", "The values leave out spin–orbit coupling.", "The remaining notes are on the crystal's structure and ground state.", "In a wide-gap oxide of Ti, V, Nb, Ta, Mo or W, the gap in r²SCAN is typically 0 to 15% below the measured edge of absorption, by our tests."], "values": {"has_imaginary_modes": false, "highest_frequency_cm-1": 866, "optical_frequencies_at_gamma_cm-1": [57, 57, 61, 64, 64, 64, 67, 69, 69, 75, 75, 89, 93, 96, 101, 101, 109, 109, 111, 111, 112, 124, 124, 125, 132, 132, 150, 150, 155, 180, 180, 190, 207, 219, 222, 226, 226, 226, 247, 247, 254, 314, 314, 316, 319, 319, 325, 325, 340, 342, 342, 382, 384, 384, 386, 411, 411, 484, 484, 488, 488, 490, 490, 499, 499, 507, 525, 574, 587, 735, 735, 748, 748, 770, 770, 784, 784, 831, 834, 860, 866], "frequencies_at_zone_boundary_cm-1": {"q = (0, 1/2, 1)": [25, 48, 49, 55, 56, 61, 61, 63, 70, 71, 72, 82, 84, 87, 88, 91, 92, 100, 108, 110, 118, 120, 122, 122, 122, 123, 132, 132, 135, 144, 144, 151, 160, 163, 177, 197, 208, 219, 229, 230, 237, 241, 246, 258, 314, 315, 317, 317, 321, 329, 339, 342, 344, 362, 374, 380, 385, 392, 405, 418, 481, 487, 487, 488, 492, 493, 495, 500, 524, 573, 574, 584, 733, 746, 754, 754, 755, 772, 788, 824, 837, 845, 860, 861], "q = (1/2, 0, 1/2)": [46, 46, 47, 47, 52, 52, 66, 66, 72, 72, 80, 80, 86, 86, 87, 87, 94, 94, 96, 96, 114, 114, 121, 121, 125, 125, 127, 127, 146, 146, 151, 151, 168, 168, 198, 198, 214, 214, 236, 236, 238, 238, 244, 244, 313, 313, 322, 322, 330, 330, 339, 339, 343, 343, 387, 387, 396, 396, 414, 414, 482, 482, 486, 486, 495, 495, 496, 496, 539, 539, 579, 579, 739, 739, 750, 750, 771, 771, 803, 803, 843, 843, 861, 861], "q = (0, 0, 3/2)": [55, 55, 55, 55, 56, 56, 68, 68, 68, 68, 81, 81, 84, 84, 84, 84, 92, 92, 115, 115, 115, 115, 123, 123, 123, 123, 138, 138, 144, 144, 144, 144, 147, 147, 162, 162, 215, 215, 237, 237, 237, 237, 260, 260, 316, 316, 316, 316, 330, 330, 339, 339, 339, 339, 393, 393, 398, 398, 398, 398, 486, 486, 486, 486, 494, 494, 494, 494, 540, 540, 594, 594, 738, 738, 738, 738, 795, 795, 795, 795, 840, 840, 860, 860]}, "dispersion_cm-1": {"(ζ, 0, 0)": {"ζ = 0": [0, 0, 0, 57, 57, 61, 64, 64, 64, 67, 69, 69, 75, 75, 89, 93, 96, 101, 101, 109, 109, 111, 111, 124, 124, 125, 132, 132, 150, 150, 155, 172, 180, 180, 190, 207, 219, 222, 225, 226, 226, 247, 251, 254, 314, 314, 316, 319, 319, 325, 330, 340, 342, 350, 382, 384, 386, 411, 411, 438, 484, 484, 488, 490, 490, 494, 499, 499, 507, 525, 574, 587, 735, 735, 748, 770, 770, 779, 784, 831, 833, 834, 860, 866], "ζ = 3/4*": [23, 41, 48, 54, 57, 61, 64, 69, 70, 70, 76, 83, 84, 86, 87, 90, 93, 100, 107, 111, 114, 115, 116, 120, 125, 126, 130, 130, 132, 140, 145, 151, 164, 168, 178, 190, 208, 220, 229, 229, 243, 244, 247, 260, 314, 316, 317, 318, 320, 326, 330, 342, 350, 352, 380, 390, 392, 399, 399, 415, 483, 484, 486, 490, 491, 493, 494, 499, 522, 562, 586, 592, 738, 738, 739, 755, 766, 784, 786, 817, 837, 844, 861, 862], "ζ = 3/2": [25, 48, 49, 55, 56, 61, 61, 63, 70, 71, 72, 82, 84, 87, 88, 91, 92, 100, 108, 110, 118, 120, 122, 122, 122, 123, 132, 132, 135, 144, 144, 151, 160, 163, 177, 197, 208, 219, 229, 230, 237, 241, 246, 258, 314, 315, 317, 317, 321, 329, 339, 342, 344, 362, 374, 380, 385, 392, 405, 418, 481, 487, 487, 488, 492, 493, 495, 500, 524, 573, 574, 584, 733, 746, 754, 754, 755, 772, 788, 824, 837, 845, 860, 861]}, "(ζ, ζ, 0)": {"ζ = 0": [0, 0, 0, 57, 57, 61, 64, 64, 64, 67, 69, 69, 75, 75, 89, 93, 96, 101, 101, 109, 109, 111, 111, 124, 124, 125, 132, 132, 150, 150, 155, 172, 180, 180, 190, 207, 219, 222, 225, 226, 226, 247, 251, 254, 314, 314, 316, 319, 319, 325, 330, 340, 342, 350, 382, 384, 386, 411, 411, 438, 484, 484, 488, 490, 490, 494, 499, 499, 507, 525, 574, 587, 735, 735, 748, 770, 770, 779, 784, 831, 833, 834, 860, 866], "ζ = 1/3*": [18, 45, 49, 50, 53, 58, 61, 63, 72, 75, 76, 84, 85, 88, 91, 92, 94, 94, 99, 108, 114, 115, 117, 119, 120, 122, 130, 134, 140, 147, 153, 157, 166, 168, 179, 201, 208, 219, 228, 230, 241, 244, 246, 251, 312, 315, 318, 319, 321, 329, 337, 341, 344, 355, 381, 386, 387, 395, 407, 422, 480, 485, 485, 489, 492, 493, 496, 501, 521, 560, 576, 582, 735, 738, 755, 758, 759, 770, 792, 826, 836, 842, 861, 862], "ζ = 1/2": [25, 48, 49, 55, 56, 61, 61, 63, 70, 71, 72, 82, 84, 87, 88, 91, 92, 100, 108, 110, 118, 120, 122, 122, 122, 123, 132, 132, 135, 144, 144, 151, 160, 163, 177, 197, 208, 219, 229, 230, 237, 241, 246, 258, 314, 315, 317, 317, 321, 329, 339, 342, 344, 362, 374, 380, 385, 392, 405, 418, 481, 487, 487, 488, 492, 493, 495, 500, 524, 573, 574, 584, 733, 746, 754, 754, 755, 772, 788, 824, 837, 845, 860, 861]}, "(0, 0, ζ)": {"ζ = 0": [0, 0, 0, 57, 57, 64, 64, 64, 67, 69, 69, 75, 75, 75, 89, 96, 101, 101, 109, 109, 111, 111, 111, 112, 124, 124, 125, 132, 132, 150, 150, 155, 180, 180, 190, 207, 219, 222, 226, 226, 226, 247, 247, 254, 314, 314, 319, 319, 325, 325, 340, 342, 342, 369, 382, 384, 384, 386, 411, 411, 484, 484, 488, 488, 490, 490, 499, 499, 525, 574, 587, 622, 735, 735, 748, 748, 770, 770, 784, 784, 834, 854, 860, 866], "ζ = 3/4*": [29, 29, 36, 58, 58, 61, 63, 63, 70, 70, 77, 79, 79, 90, 92, 94, 94, 96, 104, 111, 111, 113, 113, 120, 120, 121, 131, 131, 138, 142, 146, 146, 168, 168, 191, 194, 210, 218, 232, 232, 238, 242, 242, 264, 313, 313, 319, 319, 321, 327, 327, 345, 345, 356, 385, 385, 390, 391, 410, 410, 483, 483, 489, 489, 491, 491, 498, 498, 519, 566, 589, 613, 737, 737, 746, 746, 769, 769, 799, 799, 837, 848, 863, 863], "ζ = 3/2": [55, 55, 55, 55, 56, 56, 68, 68, 68, 68, 81, 81, 84, 84, 84, 84, 92, 92, 115, 115, 115, 115, 123, 123, 123, 123, 138, 138, 144, 144, 144, 144, 147, 147, 162, 162, 215, 215, 237, 237, 237, 237, 260, 260, 316, 316, 316, 316, 330, 330, 339, 339, 339, 339, 393, 393, 398, 398, 398, 398, 486, 486, 486, 486, 494, 494, 494, 494, 540, 540, 594, 594, 738, 738, 738, 738, 795, 795, 795, 795, 840, 840, 860, 860]}}, "density_of_states": {"bin_width_cm-1": 50, "percent_of_modes": [3, 18, 15, 6, 9, 1, 11, 5, 3, 9, 2, 3, 0, 0, 3, 5, 4, 2]}, "mean_frequency_cm-1": 321, "mean_frequency_by_element_cm-1": {"Ba": 92, "W": 187, "O": 427}, "debye_temperature_of_the_mean_frequency_K": 616, "widest_gap_cm-1": 111, "branch_groups": [{"branches": 44, "range_cm-1": [0, 266], "kinetic_energy_percent": {"Ba": 41, "O": 37, "W": 22}}, {"branches": 16, "range_cm-1": [310, 438], "kinetic_energy_percent": {"O": 93}}, {"branches": 12, "range_cm-1": [480, 622], "kinetic_energy_percent": {"O": 98}}, {"branches": 12, "range_cm-1": [733, 866], "kinetic_energy_percent": {"O": 93}}], "zero_point_energy_meV_per_atom": 59.7, "vibrational_free_energy_meV_per_atom": {"50 K": 59, "100 K": 56, "200 K": 41, "298 K": 19, "600 K": -87, "1000 K": -284}, "vibrational_entropy_J_per_K_mol_atoms": {"50 K": 3.4, "100 K": 9.0, "200 K": 18.4, "298 K": 25.7, "600 K": 40.9, "1000 K": 53.0}, "isochoric_heat_capacity_J_per_K_mol_atoms": {"50 K": 5.7, "100 K": 10.7, "200 K": 16.5, "298 K": 19.7, "600 K": 23.2, "1000 K": 24.3}, "isochoric_specific_heat_at_298_K_J_per_g_K": 0.298, "mean_on_site_force_constant_N_per_m": {"Ba": 83, "W": 769, "O": 221}, "rms_displacement_along_one_axis_at_298_K_Å": {"Ba": 0.106, "W": 0.088, "O": 0.109}, "rms_displacement_along_one_axis_at_0_K_Å": {"Ba": 0.04, "W": 0.031, "O": 0.061}, "rms_displacement_by_axis_at_298_K_Å": {"Ba": {"c": 0.127, "perpendicular to c": 0.093}, "W": {"c": 0.102, "perpendicular to c": 0.08}, "O": {"c": 0.123, "perpendicular to c": 0.102}}}, "structure": {"cell": {"a": 10.158, "c": 13.996}, "sites": [["Ba", "18e", 0.3291, 0, 0.25], ["W", "12c", 0, 0, 0.145], ["O", "18e", 0.8549, 0, 0.25], ["O", "36f", -0.0014, 0.1604, 0.0897]], "relaxed_in": "r²SCAN", "starting_structure": "a measured one from the Crystallography Open Database"}, "ground_state": {"method": "r²SCAN", "program": "dft", "energy_above_hull_meV_per_atom": 0, "magnetic_order": "none"}, "notes_on_the_results": {"notes": ["The optical frequencies at Γ are without the shift of the longitudinal modes, which takes none above the highest.", "The zone's boundary is listed only where a wave doubles the cell. The softest mode there has 57% of its kinetic energy on W, 22% on Ba and 21% on O, and moves the atoms mostly along c."]}, "run_times": {"this_property": ["r²SCAN single point (28 atoms, 32 k-points): 23 s on 4 vCPUs (AMD EPYC).", "r²SCAN single point, 66 runs: from 14 s (28 atoms, 32 k-points) to 60 s (56 atoms, 16 k-points) on 16 vCPUs (AMD EPYC), summing to 28 min.", "r²SCAN DFPT permittivity and Born charges with their ground state (28 atoms, 3×3×3 k-mesh, further k-points of its own for the field's response): 15 s on 16 vCPUs (AMD EPYC).", "phonopy, phonon spectrum and thermal properties from given force constants (28 atoms): 3 s on 4 vCPUs (AMD EPYC).", "phonopy, phonon density of states from given force constants (28 atoms): 2 s on 4 vCPUs (AMD EPYC).", "phonopy, phonon dispersion from given force constants (28 atoms): 2 s on 4 vCPUs (AMD EPYC).", "Together these used 7.6 vCPU-hours."]}}